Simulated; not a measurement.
{"formula": "SrMg2ZnF8", "space_group": "Cmmm", "property": "effective masses", "method": {"name": "r²SCAN without spin–orbit coupling or phonons, as the bare bands' conductivity masses, averaged over each edge's carriers at 300 K", "program": "The DFT code and BoltzTraP2 26.3.1", "known_error": "We have no test on bands as narrow as its holes', whose masses depend strongly on the functional, and whose real carriers often hop as small polarons, while in our tests the electrons' masses of 12 semiconductors were 8% off HSE06's."}, "notes": ["A carrier's mass is the harmonic mean over directions.", "The distance to the next band is the least at one k-point, among the states within 0.1 eV of the edge.", "Coordinates of k are in the reciprocal axes of the conventional cell.", "The remaining notes are on the crystal's structure and ground state.", "The gap of a halide in r²SCAN is typically 25 to 35% too narrow, by our tests."], "values": {"electron_mass_mₑ": 0.55, "electron_masses_by_direction_mₑ": {"along c": 0.54, "along a": 0.55, "along b": 0.57}, "electron_density_of_states_mass_mₑ": 0.55, "effective_density_of_conduction_states_at_300_K_per_cm3": 1e+19, "conduction_bottom_at": "Γ", "distance_to_the_next_conduction_band_eV": 2.78, "hole_mass_mₑ": 6.0, "hole_masses_by_direction_mₑ": {"along c": 4.2, "along a": 4.3, "along b": 36}, "hole_density_of_states_mass_mₑ": 11, "effective_density_of_valence_states_at_300_K_per_cm3": 9.2e+20, "valence_top_at": "zone-boundary point k = (0, 0, 0.5)", "distance_to_the_next_valence_band_eV": 0.01}, "structure": {"cell": {"a": 6.798, "b": 7.033, "c": 6.505}, "sites": [["Sr", "2a", 0, 0, 0], ["Mg", "4l", 0, 0.5, 0.2646], ["Zn", "2d", 0, 0, 0.5], ["F", "4i", 0, 0.3326, 0], ["F", "4j", 0, 0.3049, 0.5], ["F", "8o", 0.2128, 0, 0.2849]], "relaxed_in": "r²SCAN", "starting_structure": "a calculated one from the Alexandria database"}, "ground_state": {"method": "r²SCAN", "program": "dft", "energy_above_hull_meV_per_atom": 92, "magnetic_order": "none"}, "run_times": {"this_property": ["r²SCAN single point with band energies, 2 runs (12 atoms, 72 k-points): 15 s (bands at 75 k-points) and 16 s (bands at 91 k-points) on 4 vCPUs (AMD EPYC).", "r²SCAN single point with band energies, 3 runs (12 atoms, 72 k-points): from 6 s (bands at 320 k-points) to 15 s (bands at 297 k-points) on 16 vCPUs (AMD EPYC), summing to 33 s.", "BoltzTraP2, band interpolation and Boltzmann transport (12 atoms, 5 bands, 423 irreducible k-points): 10 s on 4 vCPUs (AMD EPYC).", "Together these used 12 vCPU-minutes."]}}